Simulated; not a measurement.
{"formula": "CaLa3Ir", "space_group": "C2", "property": "relaxed structure and formation energy", "method": {"name": "r²SCAN", "program": "our DFT code", "known_error": "On alloys and other crystals with few anions or none in our tests, it missed measured formation enthalpies by 0.05 eV per atom and volumes by 1.5% on average. Its competing phases and elements may have used any of our builds. Put on one zero, their energies agreed within 0.13 meV per atom in nine of ten, but about one magnetic run in fifty ended in another state."}, "notes": ["A learned potential took the relaxation's first steps, and DFT finished it. No distortion of lower symmetry was looked for, except any that an order of spins or orbitals brings, so the crystal may be unstable against one.", "The values with spin–orbit coupling rest on a further run, with no atom moved and the spins started along c. All the others leave it out. In our tests on six compounds, our DFT code and VASP differed by 0.01 eV per atom on average in the coupling's effect on the formation energy.", "The hull is built from a list of measured and predicted phases of these elements, in the same method. Most of those were relaxed by a learned potential and then loosely by DFT, which in a few left the potential's cell as it was.", "In our tests the cohesive energies of 22 transition metals missed by 0.4 eV per atom on average, and a compound carries its elements' errors in proportion.", "The states at the Fermi level are averaged over about 0.1 eV.", "A label such as La1 counts that element's sites, in the structure's order.", "The formation energy is relative to fcc Ca, double hcp La and fcc Ir.", "Our list of phases has no other structure of this formula, so none was compared."], "caution": "Some of these results are doubtful; see the notes after them.", "structure": {"cell": {"a": 8.635, "b": 12.761, "c": 7.663, "beta": 124.17}, "sites": [["Ca", "4c", 0.2282, 0, 0.3041], ["La", "4c", 0.0662, 0.2527, 0.7985], ["La", "4c", 0.0665, 0.7036, 0.2937], ["La", "4c", 0.2285, 0.9553, 0.8045], ["Ir", "2a", 0, 0.8422, 0], ["Ir", "2b", 0, 0.1059, 0.5]], "relaxed_in": "r²SCAN", "before_relaxation": {"source": "a calculated one from the Alexandria database", "space_group": "C2", "cell": {"a": 8.554, "b": 12.763, "c": 7.662, "beta": 123.82}, "sites": [["Ca", "4c", 0.2304, 0, 0.3036], ["La", "4c", 0.0666, 0.2526, 0.7993], ["La", "4c", 0.0669, 0.702, 0.2952], ["La", "4c", 0.2285, 0.9531, 0.8024], ["Ir", "2a", 0, 0.8423, 0], ["Ir", "2b", 0, 0.105, 0.5]]}}, "values": {"formation_energy_eV_per_atom": -0.399, "energy_above_hull_meV_per_atom": 29, "cohesive_energy_eV_per_atom": 4.6, "band_gap_eV": 0.0, "states_at_fermi_level_per_eV_per_atom": 0.96, "unenhanced_sommerfeld_coefficient_mJ_per_K2_per_mol_of_atoms": 2.27, "density_g_per_cm3": 6.17, "volume_Å3_per_atom": 34.93, "magnetic_order": "ferromagnetic", "kind_of_order_is_decided_in_this_method": true, "net_moment_μB_per_formula_unit": 0.33, "formation_energy_with_spin_orbit_eV_per_atom": -0.389, "band_gap_with_spin_orbit_eV": 0.0, "states_at_fermi_level_with_spin_orbit_per_eV_per_atom": 0.95, "dimensions_of_bonding": 3, "is_polar": true, "nearest_neighbours_Å": {"La–Ir": 2.66, "Ca–Ir": 2.87}, "neighbours": {"Ca": "2 Ir at 2.87 and 3.36 Å and 2 La at 3.59 and 3.64 Å", "La1": "2 Ir at 2.76 and 3.35 Å, 8 La at 3.61 to 4.04 Å and 2 Ca at 3.90 and 3.91 Å", "La2": "2 Ir at 2.66 and 3.38 Å, 3 Ca (1 at 3.64, 1 at 3.94 and 1 at 4.02 Å) and 7 La at 3.67 to 3.97 Å", "La3": "2 Ir at 2.80 and 3.40 Å, 3 Ca (1 at 3.59 and 2 at 3.87 Å) and 7 La at 3.61 to 4.08 Å", "Ir1": "6 La (2 at 2.66, 2 at 3.35 and 2 at 3.40 Å) and 2 Ca at 2.87 Å", "Ir2": "6 La (2 at 2.76, 2 at 2.80 and 2 at 3.38 Å) and 2 Ca at 3.36 Å"}, "shortest_distances_of_other_pairs_Å": {"Ca–Ca": 3.9}, "lowest_mixture_of_other_formulas": [{"formula": "La3Ir", "space_group": "Pnma", "share_of_atoms": 0.8, "formation_energy_eV_per_atom": -0.535, "structure_is_from": "the Materials Project"}, {"formula": "Ca", "share_of_atoms": 0.2}], "energy_above_that_mixture_meV_per_atom": 29}, "notes_on_the_results": {"notes": ["DFT often gives a metal weak moments that the real one lacks, so this one's may not be real."]}, "run_times": {"relaxation_and_ground_state": ["The learned potential PET-MAD, first guess at the structure, which DFT may not use (10 atoms): 10 s on 4 vCPUs (Intel Xeon).", "Our DFT code, r²SCAN single point, 2 runs (10 atoms): 51 s (3×3×3 k-mesh, spin-polarised) and 63 s (96 k-points, light settings) on 4 vCPUs (Intel Xeon).", "Our DFT code, r²SCAN single point, 12 runs (10 atoms): from 18 s to 2.2 min (both of those: 96 k-points, spin-polarised, light settings) on 16 vCPUs, summing to 13 min.", "Our DFT code, r²SCAN relaxation (10 atoms, 108 k-points, spin-polarised, 6 steps): 91 s on 16 vCPUs (AMD EPYC).", "Our DFT code, r²SCAN single point with band energies (10 atoms, 256 k-points, bands at 173 k-points, spin-polarised): 3.3 min on 16 vCPUs (Intel Xeon).", "Our DFT code, r²SCAN single point with density of states (10 atoms, 60 k-points, 480-point k-mesh for the density of states, spin-polarised): 2.9 min on 16 vCPUs (Intel Xeon).", "Our DFT code, r²SCAN+SOC single point with density of states (10 atoms, 60 k-points, 480-point k-mesh for the density of states): 5.0 min on 16 vCPUs (AMD EPYC).", "Together these used 6.9 vCPU-hours."]}}